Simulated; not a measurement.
{"formula": "ZnWO4", "space_group": "P2/c", "property": "point defect", "of": {"defect": "Nb on W's site"}, "method": {"name": "HSE06 supercell at one k-point, with the atoms held where r²SCAN left them after a search in PBEsol, and corrected for its size", "program": "VASP 6.6.1, with our DFT code for the band gap and the permittivities, and pydefect 0.10.1 for the correction", "known_error": "Only two deep acceptors' levels were checked, which were 0.06 and 0.13 eV deeper than measured; it binds localised holes less deeply than our study in r²SCAN, by up to 2 eV in the widest gaps."}, "notes": ["Charges from +3 to −1 were calculated, in a supercell of 96 atoms whose images lie 11.0 Å apart. There, at one mean-value k-point, away from Γ, VASP relaxed 14 defect structures with PBEsol, and then, with r²SCAN, the best at each charge that the defect held. A relaxation stops, often at its first step in the second functional, once it is predicted to gain under 4 meV more in the first or 8 meV in the second, and that gain is counted. One that runs out of steps may have up to 50 meV left. The size correction (after Kumagai and Oba) uses a static permittivity of 14 to 22 by axis.", "Where Nb has a partly filled d or f shell, its levels are less sure, since its structures and spins are r²SCAN's, and a hybrid too can misplace such a shell.", "This Nb has no valence electron left to give once the defect's charge is −1, so at +3 the further holes are on the host's atoms, some of which may have formed a new bond. Only the nearest neighbours are listed, so longer bonds may be left out.", "In such a compound of W, HSE06's gap may be too wide as well as too narrow, and the levels' depths err with it.", "The remaining notes are on the crystal's structure and ground state.", "In a wide-gap oxide of Ti, V, Nb, Ta, Mo or W, the gap in r²SCAN is typically 0 to 15% below the measured edge of absorption, by our tests."], "caution": "Some of these results are doubtful; see the notes after them.", "values": {"host_band_gap_eV": 4.39, "stable_charges": [3, 0, -1], "further_charges_may_be_stable": true, "transition_levels": [{"charges": "+3/0", "above_valence_band_eV": 0.74, "below_conduction_band_eV": 3.65}, {"charges": "0/-1", "above_valence_band_eV": 0.77, "below_conduction_band_eV": 3.62}]}, "structure": {"cell": {"a": 4.675, "b": 5.725, "c": 4.912, "beta": 90.56}, "sites": [["Zn", "2e", 0, 0.1795, 0.25], ["W", "2f", 0.5, 0.683, 0.25], ["O", "4g", 0.2438, 0.124, 0.5969], ["O", "4g", 0.2832, 0.394, 0.0635]], "relaxed_in": "r²SCAN", "starting_structure": "a measured one from the Crystallography Open Database"}, "ground_state": {"method": "r²SCAN", "program": "our DFT code", "energy_above_hull_meV_per_atom": 0, "magnetic_order": "none"}, "notes_on_the_results": {"notes": ["VASP then ran HSE06 on five of the defect's structures and on the perfect cell, with the atoms held. Those are the states that were stable in r²SCAN or might become so, and the hybrid hasn't tested any other charge. The valence-band top is the perfect cell's highest level, moved by r²SCAN's step from its k-point to the true top, and the gap of 4.4 eV is HSE06's by our DFT code. These values leave out spin–orbit coupling, which hardly changes the ground state's gap.", "As the Fermi level rises through the gap, the defect's charge goes from +3 to 0, then −1. (+3/0) lies 0.74 eV above the valence-band top and 3.65 eV below the conduction-band bottom. It takes more than one electron at once (negative U), and there the charge +2 lies 0.08 eV higher and +1 lies 0.43 eV higher. (0/−1) lies 0.77 eV above the valence-band top and 3.62 eV below the conduction-band bottom.", "Counting from the valence-band top, the study from r²SCAN's energies, in the same gap, has (+3/0) unsettled at 0.64 eV; (0/−1) at 0.86 eV. That study's energy at a charge of 0 isn't plain r²SCAN's, whose self-interaction tends to spread a carrier. The trapped hole's energy is taken from its orbital, as calculated in the same structure without that carrier.", "At a charge of −1, it has 6 O at 1.86 to 2.23 Å, where W had 6 O at 1.79 to 2.14 Å. At a charge of 0, with one unpaired electron and 71% of the atoms' spin on one O, it has 6 O at 1.85 to 2.23 Å, where W had 6 O at 1.79 to 2.14 Å. At a charge of +3, it has 6 O at 1.88 to 2.27 Å, where W had 6 O at 1.79 to 2.14 Å, and lies 0.5 Å off the site, and one O atom has moved 1.7 Å off its site.", "At a charge of +2, HSE06 leaves a force of 2.1 eV/Å, net of any in the perfect cell, on an atom of a localised state that misses being stable by 0.08 eV, so that state might gain up to some tenths of an eV by relaxing. With self-interaction taken out, the study in r²SCAN traps a hole 0.86 eV from the valence-band top, at a charge of 0. Methods can differ by half an eV or more on such a carrier, even on one structure.", "The remaining notes are on the crystal's structure and ground state.", "Learned potentials relaxed some other structures of this formula and put them higher, and DFT didn't calculate them, so one may still be lower."]}, "run_times": {"this_property": ["Our DFT code, r²SCAN single point (12 atoms, 72 k-points): 9 s on 4 vCPUs (Intel Xeon Platinum 8259CL).", "Our DFT code, HSE06 single point with band energies (12 atoms, 48 k-points, bands at 5 k-points): 36 s on 16 vCPUs (AMD EPYC).", "Our DFT code, r²SCAN single point with band energies (12 atoms, 160 k-points, bands at 4 k-points): 10 s on 4 vCPUs (Intel Xeon 6975P-C).", "Our DFT code, r²SCAN DFPT Γ-point phonons, permittivity and Born charges with their ground state (12 atoms, 72 k-points, further k-points of its own for the field's response): 55 s on 4 vCPUs (Intel Xeon 6975P-C).", "pydefect, finite-size charge corrections, 27 runs: 2 to 4 s each on 4 vCPUs, summing to 72 s.", "Its runs, timed or not, include those on the perfect crystal, and the semilocal search for the defect's structures."]}}